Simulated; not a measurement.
{"formula": "Zr3N4", "space_group": "I-43d", "property": "relaxed structure and ground state", "method": {"name": "vdW-DF2", "program": "VASP 6.6.1", "in_general": "The crystal is relaxed with density functional theory in VASP, a plane-wave PAW code, using vdW-DF2, a nonlocal van der Waals functional, with spin. DFT starts from a learned potential's guess (PET-MAD or PET-OMat) where that lies near the starting structure, and from the starting structure too where the guess goes far. A few collinear magnetic orders are tried wherever a moment survives, and the relaxation keeps the starting symmetry unless such an order lowers it. All this is at 0 K, for perfectly ordered crystals, without zero-point energy, spin–orbit coupling or a Hubbard U. VASP gives the energies, forces and stresses, and our own optimiser moves the atoms and the cell, with the stress corrected for the finite cutoff."}, "structure": {"cell": {"a": 6.978}, "sites": [["Zr", "12a", 0.375, 0, 0.25], ["N", "16c", 0.0559, 0.0559, 0.0559]], "relaxed_in": "vdW-DF2", "starting_structure": "a measured one from the Crystallography Open Database", "before_relaxation": {"space_group": "I-43d", "cell": {"a": 6.74}, "sites": [["Zr", "12a", 0.375, 0, 0.25], ["N", "16c", 0.063, 0.063, 0.063]]}}, "values": {"volume_Å3_per_atom": 12.13, "density_g_per_cm3": 6.45, "formation_energy_eV_per_atom": -1.534, "band_gap_eV": 1.06, "least_direct_gap_eV": 1.06, "magnetic_order": "none"}, "measured": ["Measured at an unlisted temperature: a = 6.740 Å (Zerr et al., Nature Materials, 2003; COD 1533301). That crystal was made under high pressure. The relaxed volume is 11.0% larger. In the measured cell, the relaxed fractional coordinates put every atom within 0.09 Å of its measured place."], "notes_on_the_results": {"notes": ["Relaxed Zr₃N₄: space group I-43d, 14 atoms in the primitive cell, 12.13 Å³ per atom, 6.45 g/cm³", "Neighbours: Zr has 8 N (4 at 2.22 and 4 at 2.64 Å) and 8 Zr at 3.26 Å. N has 6 Zr (3 at 2.22 and 3 at 2.64 Å).", "Formation energy: −1.534 eV per atom, from hcp Zr (space group P6_3/mmc) and N₂ molecules.", "Magnetism: no moments survive from a start with parallel spins.", "Band gap (vdW-DF2): 1.06 eV, direct, at Γ."]}, "run_times": {"this_calculation": ["VASP, vdW-DF2 single point, 2 runs (14 atoms): 46 s (3×3×3 k-mesh, spin-polarised, light settings) and 58 s (5×5×5 k-mesh) on 16 vCPUs (AMD EPYC).", "The learned potential PET-OMat, finite-difference Hessian to precondition DFT's relaxation (14 atoms): 16 s on 4 vCPUs (AMD EPYC).", "VASP, vdW-DF2 relaxation (14 atoms, 4×4×4 k-mesh, 6 steps): 4.5 min on 16 vCPUs (AMD EPYC).", "VASP, vdW-DF2 single point with band energies (14 atoms, 4×4×4 k-mesh, bands at 34 k-points): 54 s on 16 vCPUs (AMD EPYC).", "Together these used 1.9 vCPU-hours."]}}